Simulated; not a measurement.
{"formula": "ScZnSb2", "space_group": "Cm", "property": "relaxed structure and formation energy", "method": {"name": "r²SCAN", "program": "dft", "known_error": "On compounds other than oxides and halides in our tests, it missed measured formation enthalpies by 0.06 eV per atom and volumes by 1.6% on average. Its competing phases and elements may have used any of our builds. Put on one zero, their energies agreed within 0.13 meV per atom in nine of ten, but about one magnetic run in fifty ended in another state."}, "notes": ["A learned potential took the relaxation's first steps, and DFT finished it. No distortion of lower symmetry was looked for, except any that an order of spins or orbitals brings, so the crystal may be unstable against one.", "The values with spin–orbit coupling rest on a further run, with no atom moved. All the others leave it out.", "The hull is built from a list of measured and predicted phases of these elements, in the same method. Most of those were relaxed by a learned potential and then loosely by DFT, which in a few left the potential's cell as it was.", "In our tests the cohesive energies of 22 transition metals missed by 0.4 eV per atom on average, and a compound carries its elements' errors in proportion.", "The states at the Fermi level are averaged over about 0.1 eV.", "A label such as Sb1 counts that element's sites, in the structure's order.", "The formation energy is relative to hcp Sc (ferromagnetic in r²SCAN, unlike the real metal; the moments lower that metal by about 40 meV per Sc atom), hcp Zn and rhombohedral Sb.", "Our list of phases has no other structure of this formula, so none was compared."], "structure": {"cell": {"a": 10.881, "b": 3.919, "c": 4.291, "beta": 99.31}, "sites": [["Sc", "2a", 0, 0, 0], ["Zn", "2a", 0.202, 0, 0.5801], ["Sb", "2a", 0.4457, 0, 0.4761], ["Sb", "2a", 0.7196, 0, 0.0548]], "relaxed_in": "r²SCAN", "before_relaxation": {"source": "a calculated one from the Alexandria database", "space_group": "Cm", "cell": {"a": 10.804, "b": 3.925, "c": 4.363, "beta": 99.51}, "sites": [["Sc", "2a", 0, 0, 0], ["Zn", "2a", 0.1948, 0, 0.5767], ["Sb", "2a", 0.4455, 0, 0.4761], ["Sb", "2a", 0.7207, 0, 0.0548]]}}, "values": {"formation_energy_eV_per_atom": -0.437, "energy_above_hull_meV_per_atom": 160, "cohesive_energy_eV_per_atom": 3.08, "band_gap_eV": 0.0, "states_at_fermi_level_per_eV_per_atom": 0.41, "unenhanced_sommerfeld_coefficient_mJ_per_K2_per_mol_of_atoms": 0.97, "density_g_per_cm3": 6.51, "volume_Å3_per_atom": 22.57, "magnetic_order": "none", "formation_energy_with_spin_orbit_eV_per_atom": -0.438, "band_gap_with_spin_orbit_eV": 0.0, "states_at_fermi_level_with_spin_orbit_per_eV_per_atom": 0.42, "dimensions_of_bonding": 3, "is_polar": true, "nearest_neighbours_Å": {"Zn–Sb": 2.76, "Sc–Sb": 2.96}, "neighbours": {"Sc": "7 Sb at 2.96 to 3.10 Å and 2 Zn at 3.04 and 3.06 Å", "Zn": "7 Sb (5 at 2.76 to 3.02 and 2 at 3.38 Å) and 2 Sc at 3.04 and 3.06 Å", "Sb1": "3 Zn (1 at 2.76 and 2 at 3.38 Å) and 4 Sc (2 at 2.96 and 2 at 2.97 Å)", "Sb2": "4 Zn (2 at 2.81 and 2 at 3.02 Å) and 3 Sc (2 at 3.07 and 1 at 3.10 Å)"}, "shortest_distances_of_other_pairs_Å": {"Sb–Sb": 3.42, "Sc–Sc": 3.92, "Zn–Zn": 3.92}, "lowest_mixture_of_other_formulas": [{"formula": "ScSb", "space_group": "Fm-3m", "share_of_atoms": 0.48, "formation_energy_eV_per_atom": -1.121, "structure_is_from": "the Materials Project"}, {"formula": "ZnSb2", "space_group": "P2_1/c", "share_of_atoms": 0.39, "formation_energy_eV_per_atom": -0.097, "structure_is_by_analogy": true}, {"formula": "ScZn12", "space_group": "I4/mmm", "share_of_atoms": 0.13, "formation_energy_eV_per_atom": -0.163, "structure_is_from": "the Materials Project"}], "energy_above_that_mixture_meV_per_atom": 160}, "notes_on_the_results": {"notes": ["No lower state came from starting with parallel or opposed spins."]}, "run_times": {"relaxation_and_ground_state": ["The learned potential PET-MAD, first guess at the structure, which DFT may not use (4 atoms): 11 s on 4 vCPUs (AMD EPYC).", "r²SCAN single point, 7 runs: from 10 s (4 atoms, 384 k-points, spin-polarised, light settings) to 15 s (8 atoms, 192 k-points, spin-polarised, light settings) on 4 vCPUs, summing to 88 s.", "r²SCAN single point, 2 runs (8 atoms, 192 k-points, spin-polarised, light settings): 10 to 11 s each on 16 vCPUs.", "r²SCAN relaxation, 2 runs (4 atoms, 6 steps): 11 s (480 k-points) and 32 s (2,304 k-points) on 16 vCPUs (AMD EPYC).", "r²SCAN single point with band energies (4 atoms, 480 k-points, bands at 614 k-points): 13 s on 16 vCPUs (AMD EPYC).", "r²SCAN single point with density of states (4 atoms, 1,875 k-points): 17 s on 16 vCPUs (AMD EPYC).", "r²SCAN+SOC single point with density of states (4 atoms, 1,875 k-points): 52 s on 16 vCPUs (AMD EPYC).", "Together these used 46 vCPU-minutes."]}}